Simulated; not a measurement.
{"formula": "Ge3Si13", "space_group": "P1", "property": "doping limits", "method": {"name": "r²SCAN supercells of the charged native defects, at one k-point, corrected for their size, and set against HSE06's band edges", "program": "VASP 6.6.1, with our DFT code for the band edges and the permittivity, and pydefect 0.10.1 for the correction", "known_error": "Where two crystals' limits differed by 0.75 eV or more, the one with the lower value had reached the higher measured carrier density in 26 of 26 p-type pairs, mostly against three oxides, and 36 of 47 n-type ones, and in wide gaps the limits can be too hopeful by 0.7 eV or more."}, "notes": ["A limit is the Fermi level at which the first of these native defects costs nothing, and says nothing of whether a dopant dissolves or is shallow."], "values": {"host_band_gap_eV": 1.1, "p_type_limit_above_valence_band_eV": -1.4, "n_type_limit_below_conduction_band_eV": -1.15, "growth_for_these_limits": "the only one that competing phases leave"}, "structure": {"cell": {"a": 6.714, "b": 10.254, "c": 10.255, "alpha": 81.78, "beta": 70.9, "gamma": 83.74}, "sites": [["Ge", "1a", 0, 0, 0], ["Ge", "1a", 0.0008, 0.3736, 0.8759], ["Ge", "1a", 0.3724, 0.6059, 0.046], ["Ge", "1a", 0.5001, 0.8155, 0.062], ["Ge", "1a", 0.8728, 0.6735, 0.3581], ["Ge", "1a", 0.8739, 0.5506, 0.7305], ["Si", "1a", 0.0004, 0.2499, 0.2506], ["Si", "1a", -0.0003, 0.8787, 0.3754], ["Si", "1a", 0.0002, 0.755, 0.7478], ["Si", "1a", 0.0025, 0.498, 0.4966], ["Si", "1a", 0.3723, 0.8614, 0.2995], ["Si", "1a", 0.3725, 0.7369, 0.6708], ["Si", "1a", 0.3736, 0.1109, 0.5464], ["Si", "1a", 0.3746, 0.2329, 0.1717], ["Si", "1a", 0.3747, 0.4839, 0.4215], ["Si", "1a", 0.378, 0.9884, 0.9176], ["Si", "1a", 0.3794, 0.3597, 0.7941], ["Si", "1a", 0.4931, 0.6882, 0.4384], ["Si", "1a", 0.4962, 0.5636, 0.8082], ["Si", "1a", 0.499, 0.0631, 0.3134], ["Si", "1a", 0.5004, 0.1896, 0.9363], ["Si", "1a", 0.5008, 0.3127, 0.5613], ["Si", "1a", 0.5001, 0.4338, 0.1894], ["Si", "1a", 0.5002, 0.9393, 0.6854], ["Si", "1a", 0.8718, 0.1713, 0.857], ["Si", "1a", 0.8725, 0.0487, 0.2369], ["Si", "1a", 0.8722, 0.4203, 0.1126], ["Si", "1a", 0.8748, 0.2968, 0.4835], ["Si", "1a", 0.8739, 0.9249, 0.6084], ["Si", "1a", 0.8776, 0.7947, 0.982], ["Si", "1a", 0.9948, 0.6234, 0.1228], ["Si", "1a", 0.9994, 0.1264, 0.6239]], "relaxed_in": "r²SCAN", "starting_structure": "a calculated one from the Open Quantum Materials Database"}, "ground_state": {"method": "r²SCAN", "program": "our DFT code", "energy_above_hull_meV_per_atom": 5, "magnetic_order": "none"}, "notes_on_the_results": {"notes": ["The limits are from vacancies of Ge and Si; the vacancy of a whole Ge₂ group; interstitial Ge and Si; the antisites Ge on Si and Si on Ge. Of the sites of Ge and Si, only three each were calculated. Net charges are in brackets, with any spin. The elements' usual charges are no guide here, so each is taken with its electrons paired at growing charges of both signs, up to one that is too great for it, and beyond 4 only as far as its ions' full charges lead. Unpaired electrons are tried where one of those states has a level for them. A listed state needn't be the defect's stable one anywhere in the gap, and at a high charge may include carriers that the host traps beside it. A defect that rebuilds its bonds in a way that wasn't calculated may cost less, which would make a limit too hopeful. No group was calculated as an interstitial. The supercell has 64 atoms, and its images lie 10.3 Å apart. There, at one mean-value k-point, away from Γ, VASP relaxed 154 defect structures with PBEsol, and then, with r²SCAN, each defect's best at each charge that it held. A relaxation stops, often at its first step in the second functional, once it is predicted to gain under 4 meV more in the first or 8 meV in the second, and that gain is counted. One that runs out of steps may have up to 50 meV left. The size correction (after Kumagai and Oba) uses a static permittivity of 12.2.", "Aligned by the mean electrostatic potential, HSE06's valence-band top lies 0.24 eV below r²SCAN's, and its conduction-band bottom 0.10 eV above r²SCAN's, whose gap is 0.76 eV with the supercell's settings. The chemical potentials are bounded by the crystal's competing phases, calculated in our DFT code with r²SCAN at 0 K. Any lower form of its own formula is ignored. These energies put the crystal 5 meV per atom above its competing phases of other formulas, which is within the functional's error, so it is taken as level with them, which narrows the chemical potentials' range or fixes them.", "p-type limit: −1.40 eV, counted from the valence-band top into the gap, and so inside the band. Only with the Fermi level there would interstitial Si (2+) cost nothing. This is with chemical potentials, counted from the elements at 0 K, of 0.00 eV for Ge and 0.00 eV for Si, in equilibrium with elemental Ge and elemental Si.", "In that growth, with the Fermi level at the valence-band top, the formation energies, in the order in which the donors would pin it, are 2.80 eV for interstitial Si (2+), 2.89 eV for interstitial Ge (2+), 3.74 eV for the Ge vacancy (2+), 4.05 eV for the Si vacancy (2+), 6.34 eV for the Ge₂ vacancy (2+), 3.51 eV for interstitial Si (+, spin 1/2), 3.52 eV for the Ge vacancy (+, spin 1/2), 3.59 eV for the Si vacancy (+, spin 1/2) and 5.81 eV for the Ge₂ vacancy (+, spin 1/2). Where a defect costs more at a greater charge, by these energies it never takes that charge with the Fermi level in the gap. Interstitial Si (2+) has 8 Si at 2.43 to 2.82 Å and 2 Ge at 2.77 to 2.81 Å.", "n-type limit: −1.15 eV, counted from the conduction-band bottom into the gap, and so inside the band. Only with the Fermi level there would the Ge vacancy (4−) cost nothing. This is in the same growth.", "In that growth, with the Fermi level at the conduction-band bottom, the formation energies, in the order in which the acceptors would pin it, are 4.59 eV for the Ge vacancy (4−), 4.70 eV for the Si vacancy (4−), 3.70 eV for the Si vacancy (3−, spin 1/2), 3.76 eV for the Ge vacancy (3−, spin 1/2), 7.20 eV for the Ge₂ vacancy (5−, spin 1/2), 3.05 eV for the Si vacancy (2−, spin 1), 6.20 eV for the Ge₂ vacancy (4−), 3.29 eV for the Ge vacancy (2−), 6.99 eV for interstitial Ge (4−), 5.44 eV for the Ge₂ vacancy (3−, spin 1/2), 6.10 eV for interstitial Ge (3−, spin 1/2), 4.39 eV for interstitial Ge (2−), 4.41 eV for interstitial Si (2−), 5.07 eV for the Ge₂ vacancy (2−), 3.27 eV for the Si vacancy (−, spin 1/2), 3.28 eV for the Ge vacancy (−, spin 3/2), 4.04 eV for interstitial Ge (−, spin 1/2), 4.07 eV for interstitial Si (−, spin 1/2) and 5.21 eV for the Ge₂ vacancy (−, spin 1/2). Where a defect costs more at a greater charge, by these energies it never takes that charge with the Fermi level in the gap. Around the Ge vacancy (4−), one Si atom nearby moves 1.9 Å, into the empty site, and then has 3 Si at 2.40 to 2.43 Å.", "The Ge vacancy (4+), the Ge vacancy (3+), the Si vacancy (4+), the Si vacancy (3+), the Ge₂ vacancy (4+), the Ge₂ vacancy (3+), interstitial Ge (4+), interstitial Ge (3+), interstitial Si (4+), interstitial Si (3+), Ge on Si (2+), Ge on Si (+), Si on Ge (2+) and Si on Ge (+) are left out, since each doesn't hold that charge here, and takes electrons from the valence band or from distant atoms. Interstitial Si (4−), interstitial Si (3−), Ge on Si (2−), Ge on Si (−), Si on Ge (2−) and Si on Ge (−) are left out, since each doesn't hold that charge here, and gives electrons to the conduction band or to distant atoms. Whether a defect holds a charge was tested only in PBEsol or r²SCAN, so a state that is left out might be held with the Fermi level between r²SCAN's band edge and HSE06's. Both limits lie beyond r²SCAN's own band edges, so such a state could pin the Fermi level sooner. A hole or an electron in a wide orbital that is made of a band's own states is taken to move with that band's edge from r²SCAN to HSE06. The formation energies above include that change, which is 0.48 eV for the Ge vacancy (2+), 0.24 eV for the Ge vacancy (+, spin 1/2), 0.97 eV for the Si vacancy (2+), 0.48 eV for the Si vacancy (+, spin 1/2), 0.97 eV for the Ge₂ vacancy (2+), 0.48 eV for the Ge₂ vacancy (+, spin 1/2), 0.10 eV for interstitial Si (+, spin 1/2), 0.40 eV for the Ge vacancy (4−), 0.20 eV for the Ge vacancy (3−, spin 1/2), 0.60 eV for the Si vacancy (4−), 0.30 eV for the Si vacancy (3−, spin 1/2), 0.20 eV for the Ge₂ vacancy (4−), 0.10 eV for the Ge₂ vacancy (3−, spin 1/2), 0.30 eV for the Ge₂ vacancy (5−, spin 1/2), 0.20 eV for interstitial Ge (2−), 0.60 eV for interstitial Ge (4−), 0.10 eV for interstitial Ge (−, spin 1/2), 0.50 eV for interstitial Ge (3−, spin 1/2), 0.20 eV for interstitial Si (2−) and 0.10 eV for interstitial Si (−, spin 1/2). Far inside a band, a charge state that wasn't calculated can form first. So may one that the defect doesn't hold at the band's edge. Such a limit can therefore be too hopeful, by up to about 1 eV.", "The remaining notes are on the crystal's structure and ground state.", "At its size, the gap in r²SCAN is typically 20 to 40% too narrow, by our tests, and can be under half the real one."]}, "run_times": {"this_property": ["Our DFT code, r²SCAN single point (32 atoms, 18 k-points): 2.0 min on 4 vCPUs (AMD EPYC 7R43).", "Our DFT code, HSE06 single point with band energies (32 atoms, 18 k-points, bands at 7 k-points): 9.7 min on 32 vCPUs (AMD EPYC).", "Our DFT code, r²SCAN single point with band energies (32 atoms, 40 k-points, bands at 4 k-points): 44 s on 4 vCPUs (AMD EPYC 9R45).", "Our DFT code, r²SCAN DFPT Γ-point phonons, permittivity and Born charges with their ground state (32 atoms, 40 k-points, 105-point k-mesh for the density and further k-points of its own for the field's response): 8.2 min on 16 vCPUs (AMD EPYC).", "pydefect, finite-size charge corrections, 188 runs: 2 to 3 s each on 4 vCPUs, summing to 6.6 min.", "Its runs, timed or not, include those on the perfect crystal, and any on an element, but not those behind its hull of competing phases."]}}